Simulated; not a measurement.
{"formula": "Ba3Sr5", "space_group": "Cmmm", "property": "orbital make-up of the electronic states", "method": {"name": "r²SCAN, with Löwdin's projections of the states", "program": "our DFT code", "known_error": "In our tests on 61 crystals, our DFT code and VASP agreed within 0.05 eV on a centre and 1 point on a share nine times in ten, but another choice of orbitals often changes a share by 10 to 60% of itself, and typically moves a centre by 0.1 eV, or by 0.3 for an early metal's d and 0.7 for a metal's p."}, "notes": ["Our DFT code projects the states on free atoms' orbitals, made orthogonal by Löwdin's method, and our own script averages over energy, so counts and shares are approximate.", "A shell's centre is the mean energy of the middle 80% of its filled states, over all its element's atoms, and its marks are the means around their 10% and 90% points. Its count includes its share of the bonds, so a formally empty shell has one too.", "Energies are from the Fermi level, and states are counted down to −17 eV. A shell may have gaps between its marks, so its centre is a mean and needn't be a level. Weight in a distant band can pull a mark far out, and the centre too.", "Densities of states are of both spins, and are converged to about 5%, except beside narrow peaks and in dips. Those at the Fermi level are averaged over about 0.1 eV, so beside a steep edge they take in its tail.", "The rest of the states lies in shells that aren't named, such as most elements' outer s, or in no orbital, as between the atoms. Most metals' empty p shells aren't projected on, so their neighbours' counts and shares take in part of that weight.", "The empty d shells of Ba and Sr are projected on for the shares, and not for the counts.", "The d shells of Ba and Sr are wide enough to take in part of the neighbours' states, so their weight at the Fermi level can be too high.", "These states are calculated without spin–orbit coupling, which would split Ba 5p."], "structure": {"cell": {"a": 12.53, "b": 12.6, "c": 6.145}, "sites": [["Ba", "2a", 0, 0, 0], ["Ba", "4j", 0, 0.2533, 0.5], ["Sr", "2b", 0.5, 0, 0], ["Sr", "4e", 0.25, 0.25, 0], ["Sr", "4h", 0.2537, 0, 0.5]], "relaxed_in": "r²SCAN", "starting_structure": "a calculated one from the Alexandria database"}, "values": {"filled_shells": {"Ba 5p": {"electrons_per_atom": 6.0, "centre_eV": -14.77, "lower_mark_eV": -14.9, "upper_mark_eV": -14.7}}, "states_at_the_fermi_level_per_eV_per_atom": 1.09, "mean_states_per_eV_per_atom_in_ranges_from_the_fermi_level": {"−1.5 to 0 eV": 0.93, "−0.3 to 0 eV": 1.03, "0 to 0.3 eV": 1.92, "0 to 1.5 eV": 2.0}, "shares_at_the_fermi_level_percent": {"Sr 4d": 44, "Ba 5d": 38, "the rest": 18}, "states_at_the_fermi_level_per_eV_per_atom_of_its_element": {"Ba 5d": 1.1, "Sr 4d": 0.77}}, "ground_state": {"method": "r²SCAN", "program": "our DFT code", "energy_above_hull_meV_per_atom": 33, "magnetic_order": "none"}, "notes_on_the_results": {"notes": ["Within 1.5 eV of the Fermi level the density of states, per eV and atom and averaged over about 0.1 eV, is highest (2.61) at +0.30 eV. Within 1.5 eV of the Fermi level it is lowest (0.58) at the lower end of that range.", "The remaining notes are on the crystal's structure and ground state.", "Started from a learned potential's guess instead, DFT relaxes the crystal into another form, with space group Cmmm and 58.83 Å³ per atom, which is 6 meV per atom lower.", "The crystal lies 33 meV per atom above another structure of this formula, one from Alexandria in space group Cmmm too, with much the same sites but 4% smaller in volume."]}, "run_times": {"this_property": ["Our DFT code, r²SCAN single point with density of states, 2 runs (8 atoms, 96 k-points, 704-point k-mesh for the density of states): 21 to 36 s each on 16 vCPUs (AMD EPYC).", "Of these, the runs added for the analysis of the shells (methods run: r²SCAN) used 9.6 vCPU-minutes.", "Of these, the runs added for the analysis of the Fermi level (methods run: r²SCAN) used 5.6 vCPU-minutes.", "A calculation may also rest on runs that weren't added for it."]}}